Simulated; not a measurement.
{"formula": "NiPS3", "space_group": "C2/m", "property": "band gap and magnetic moments under pressure", "method": {"name": "r²SCAN+rVV10, from cells of slightly less and more volume with the shape and atoms relaxed, at 0 K", "program": "dft", "known_error": "In our tests of r²SCAN on nine mostly stiff crystals without moments, the gap's dE/d ln V was on average 1.0 eV from the measured one and its dE/dP 7 meV per GPa, though a soft crystal's error per GPa can be many times that, and those tests say nothing of a magnet's slopes."}, "notes": ["Its molecules, chains or layers are only weakly bound to one another, so the modulus, and any slope per GPa, is rough.", "The remaining notes are on the crystal's structure and ground state.", "Without a U, the gap in r²SCAN+rVV10 of a compound with moments on an open d shell can be several times too narrow.", "r²SCAN+rVV10 can choose the wrong magnetic order, or give one to a crystal that really has none."], "caution": "Some of these results are doubtful; see the notes after them.", "structure": {"cell": {"a": 5.806, "b": 10.053, "c": 6.628, "beta": 106.88}, "sites": [["Ni", "4g", 0, 0.1666, 0], ["P", "4i", 0.4424, 0, 0.8295], ["S", "4i", 0.2384, 0, 0.241], ["S", "8j", 0.2516, 0.3287, 0.2403]], "relaxed_in": "r²SCAN+rVV10", "starting_structure": "a calculated one from the Materials Project"}, "values": {"gap_slope_with_pressure_meV_per_GPa": -29.5, "gap_slope_with_log_volume_eV": 0.89, "least_direct_gap_slope_with_log_volume_eV": 1.02, "log_moment_slope_with_log_volume": 0.1, "hydrostatic_bulk_modulus_GPa": 30.1}, "ground_state": {"method": "r²SCAN+rVV10", "program": "dft", "energy_above_hull_meV_per_atom": 0, "band_gap_eV": 1.54, "magnetic_order": "antiferromagnetic"}, "notes_on_the_results": {"notes": ["With 2% less and more volume (steps of 0.02 in ln V), and the shape and atoms relaxed, in the same magnetic order, the pressure changes by +0.67 and −0.53 GPa, which is a bulk modulus of 30.1 GPa. Each 1% of volume changes a by 0.13%, b by 0.13% and c by 0.70%, and the angles too.", "The r²SCAN+rVV10 gap changes by −19 meV when squeezed and by +17 meV when stretched, so dE/d ln V is 0.89 eV and dE/dP is −29.5 meV per GPa.", "The least direct gap changes by −22 meV when squeezed and by +19 meV when stretched, so its dE/d ln V is 1.02 eV and its dE/dP is −34.1 meV per GPa.", "The integral of the spin density's size, which is 0.38 μB per atom, changes by −0.22% when squeezed and by +0.19% when stretched, so d ln m/d ln V is 0.10.", "A slope of under 1 eV in the volume is within the method's error, so even its sign is unsure."]}, "run_times": {"this_property": ["r²SCAN+rVV10 relaxation in a fixed cell, 9 runs (20 atoms, 96 k-points, spin-polarised): from 22 s (1 step) to 48 s (5 steps) on 16 vCPUs (AMD EPYC), summing to 5.2 min.", "r²SCAN+rVV10 single point with band energies, 3 runs (20 atoms, 96 k-points, bands at 38 k-points, spin-polarised): 26 to 27 s each on 16 vCPUs (AMD EPYC), summing to 79 s.", "Together these used 1.7 vCPU-hours."]}}